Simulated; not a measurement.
{"step": "CCCCC* → CCC* + C2*", "face": "PtSi(011)", "about": "Part of a survey of atoms and small clusters of C, B, Si and P, some with N or O, which a precursor or co-reactant might leave in the thermal atomic layer deposition of PtSi on itself. The slab was cut from the crystal at rev-vdW-DF2's lattice (a = 5.657, b = 3.626, c = 5.967 Å), and is 8.2 Å thick, with its lowest 50% of atoms held and Si outermost. In rev-vdW-DF2 it had the lowest surface energy of 37 endings of 9 low-index faces that aren't polar, each in its smallest cell, at chemical potentials midway between those of the film's equilibria with its two neighbouring solids. In rev-vdW-DF2's tests of this slab with Cl, CO and an adatom, a finer k-mesh than the energies' moved an energy of adsorption by up to 0.02 eV (1.4%), and more held layers by 0.11 eV (9.7%), where the percentages are of those energies' mean size.", "method": "Plane-wave PAW DFT in our DFT code. rev-vdW-DF2 made the structures and vibrations, from starts that learned potentials proposed, and r²SCAN+rVV10, optB88-vdW and RPBE are single points on those structures. optB88-vdW is close kin to rev-vdW-DF2, so their agreement shows little, and RPBE has no dispersion, so it binds large fragments too weakly. A star marks what is adsorbed. Each fragment is alone in its cell on a clean face, where a film that grows is crowded and rough. Energies are electronic, with no zero-point energy unless they say so. The slab is Pt48Si48, with its lowest 48 atoms held, in a cell of 1.58 nm² by 22.5 Å, with a dipole correction. Its k-mesh is 2×2 shifted for structures and 2×2 shifted for energies, which are extrapolated from a Gaussian smearing of 0.2 eV. Each energy had a search for lower electronic states. rev-vdW-DF2's also tested for a magnet, and the other methods have spin only where it found one. Wavenumbers are with the slab held still, so by the reduced mass the stretch of a bond to one of its atoms is too low, by up to about half where that atom is much the lighter. Reactants and products are each at their lowest found, and apart, from runs that aren't among those timed here. Atoms count as bonded within 1.22 times the sum of their covalent radii plus 0.1 Å, and hollows of different stacking aren't told apart.", "search": "The learned potential PET-MAD began 18 scans and 40 guesses with the bonds half made, and refined the lowest, which it also tried at 24 other places. Another learned potential climbed from 32 copies of the lowest tops. DFT tried 4 of the lowest paths, and a lower one may exist. Moves between sites and conformers are taken to be faster than the step. One calculator jumped between all these structures, which is the likely cause of any warning on its trajectory's energy.", "known_errors": ["Against 15 barriers of small molecules on Ru, Rh, Ir and NiAl, derived from measurements (three are those of functionals that match molecular beams, one of them RPBE), the mean absolute error was 0.41 eV (46% of the mean size) in rev-vdW-DF2, 0.50 (55%) in r²SCAN+rVV10, 0.35 (39%) in optB88-vdW and 0.16 (18%) in RPBE. On average rev-vdW-DF2 put the 7 from the gas 0.56 eV (77%) too low, the 5 splittings on the surface 0.29 eV (31%) too low and the 3 recombinations 0.28 eV (22%) too high. In rev-vdW-DF2, 29 differences between them of over 0.2 eV (0.87 on average) were 58% off, and 86% had the right sign. So rev-vdW-DF2 missed our pass mark (0.2 eV and 25%, with differences under 50% off and 85% right in sign). RPBE met it. Trends between faces are barely tested. No measured case had a halogen, a precursor or a large ligand, or was on Mo or a silicide.", "No measured case had B, Si, P, a bare cluster or a C–C scission, and the error in an energy of formation grows with each atom.", "A random 162 steps were searched again on PET-MAD alone, about three times as hard and from another seed. In rev-vdW-DF2 its top was over 0.1 eV lower (about 14% of a typical barrier) in 24, and that much higher in 11. Only 10 of the lower ones were converged saddles that lead to the products, and those were at most 0.5 eV lower.", "As a test of the program alone, VASP made r²SCAN+rVV10 single points on the same structures for 1099 steps of smaller fragments without spin. Its barriers differed from our DFT code's by a mean 0.004 eV (0.6% of their mean size), and by at most 0.03."], "outcome": "The top is a saddle that was converged on DFT's forces, with a negative curvature along its mode. DFT relaxations from its two sides gave the structures before and after it. Those could stop at 0.05 eV/Å, so either may be a shelf and no true minimum.", "top_above_the_reactants_eV": {"rev-vdW-DF2": 2.61, "r²SCAN+rVV10": 2.95, "optB88-vdW": 2.57, "RPBE": 2.99, "range": "0.42 eV, 15% of their mean size (0.38 eV without RPBE)"}, "reaction_energy_eV": {"rev-vdW-DF2": 1.4, "r²SCAN+rVV10": 1.41, "optB88-vdW": 1.38, "RPBE": 1.58, "range": "0.20 eV, 14% of their mean size (0.03 eV without RPBE)", "signs": "agree"}, "rates": {"about": "By transition-state theory, at kT/h over the highest in free energy of the top and the two sides, with no tunnelling, diffusion or count of equivalent paths. Where two fragments meet, a constant is per site, and is to be multiplied by both coverages. The adsorbate's atoms vibrate harmonically on a rigid slab, with imaginary modes and those under 50 cm⁻¹ raised to that, which understates the entropy of what is loosely bound.", "°C": [200, 300, 400], "forward": {"rev-vdW-DF2_zero_point_change_to_the_top_eV": -0.07, "rev-vdW-DF2_prefactor_over_the_top_at_300_°C_per_s": "3.3e+12", "log10_rate_constant_per_s": {"rev-vdW-DF2": [-14.5, -9.8, -6.4], "r²SCAN+rVV10": [-18.2, -12.8, -9.0], "optB88-vdW": [-14.2, -9.5, -6.1], "RPBE": [-18.5, -13.1, -9.2], "range": [4.3, 3.6, 3.1], "range_without_RPBE": [4.0, 3.3, 2.9]}}, "backward": {"rev-vdW-DF2_zero_point_change_to_the_top_eV": -0.03, "rev-vdW-DF2_prefactor_over_the_top_at_300_°C_per_s": "3.7e+12", "log10_rate_constant_per_s": {"rev-vdW-DF2": [-0.1, 2.2, 3.7], "r²SCAN+rVV10": [-3.6, -0.8, 1.2], "optB88-vdW": [0.1, 2.3, 3.8], "RPBE": [-2.2, 0.4, 2.2], "range": [3.7, 3.1, 2.6], "range_without_RPBE": [3.7, 3.1, 2.6]}}}, "in_rev-vdW-DF2": {"apart": {"CCCCC*": "C to 1 Si (×3)", "C2*": "C to 1 Si (×2)", "CCC*": "C to 1 Pt and 1 Si; C to 1 Pt and 2 Si"}, "along_the_path": {"before": {"eV_against_the_top_on_the_structures_mesh": -1.4, "parting_C2–C3_Å": 1.42, "bonded": "C to 1 Si (×2); C to 1 Pt and 1 Si"}, "top": {"eV_against_the_top_on_the_structures_mesh": 0.0, "parting_C2–C3_Å": 2.16, "bonded": "C to 1 Si (×2); C to 1 Pt; C to 1 Pt and 1 Si"}, "after": {"eV_against_the_top_on_the_structures_mesh": -0.54, "parting_C2–C3_Å": 3.21, "bonded": "C to 1 Si (×2); C to 1 Pt; C to 2 Pt and 1 Si"}}, "at_the_top": {"bonds_to_the_slab_Å": {"C1–Si(s)": [1.84], "C2–Pt(s)": [2.14], "C3–Si(s)": [1.9], "C5–Si(s)": [1.84], "C5–Pt(s)": [2.22]}, "own_bonds_Å": {"C1–C2": 1.27, "C3–C4": 1.32, "C4–C5": 1.3}, "bader_charge_e": -2.58, "bader_charges_e": {"C1": -0.78, "C2": -0.26, "C3": -0.58, "C4": -0.17, "C5": -0.79}, "work_function_eV": {"clean": 5.07, "with_it": 5.23}, "d_band_centre_of_the_bonded_atoms_when_clean_eV": -3.52, "largest_move_of_a_slab_atom_Å": 0.28, "wavenumbers_cm-1": "419i 139 243 251 321 327 330 338 435 442 525 563 1256 1683 1716", "structure_Å": "C1 0.00 0.00 1.15; C2 -0.71 1.02 0.88; C3 -0.27 3.08 1.34; C4 1.03 2.87 1.28; C5 2.18 2.40 0.87; Si(s) 0.90 -1.11 0.00; Pt(s) -1.57 1.91 -0.87; Si(s) -1.20 4.18 0.11; Pt(s) 2.67 3.51 -0.98; Si(s) 3.50 1.34 0.15"}}, "notes_on_the_results": {"doubts": ["CCC* moves an atom of the slab by 0.86 Å, so it doesn't simply lie on the face as that was cut."]}, "run_times": ["a search for a fragment's poses with the learned potential PET-MAD (101 atoms): 559 s on 16 vCPUs (AMD EPYC).", "a search for a step's saddles with the learned potential PET-MAD (101 atoms): 1,542 s on 16 vCPUs (AMD EPYC).", "rev-vdW-DF2 search for a saddle and its ends in our DFT code, with the learned potential PET-MAD choosing the steps, 2 runs (101 atoms): 539 to 3,163 s each on 16 vCPUs (AMD EPYC, Intel Xeon).", "rev-vdW-DF2 relaxation of a slab in our DFT code (96 atoms): 43 s on 16 vCPUs (AMD EPYC).", "rev-vdW-DF2 single point on a slab in our DFT code, with a search for lower electronic states, 3 runs (96 to 101 atoms): 43 to 673 s each on 16 vCPUs (AMD EPYC, Intel Xeon).", "r²SCAN+rVV10 single point on a slab in our DFT code, with a search for lower electronic states, 2 runs (96 to 101 atoms): 204 to 259 s each on 16 vCPUs (AMD EPYC, Intel Xeon).", "optB88-vdW single point on a slab in our DFT code, with a search for lower electronic states, 2 runs (96 to 101 atoms): 54 to 128 s each on 16 vCPUs (AMD EPYC, Intel Xeon).", "RPBE single point on a slab in our DFT code, with a search for lower electronic states, 2 runs (96 to 101 atoms): 36 s each on 16 vCPUs (AMD EPYC).", "searches for saddles and their ends with a learned potential, and not DFT (101 atoms): 28 s on one shared H100.", "rev-vdW-DF2 force constants of an adsorbate by finite differences in our DFT code (101 atoms): 1,516 s on 16 vCPUs (Intel Xeon)."]}